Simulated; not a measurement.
{"reaction": "Y(NEt2)3 + NH3 → Y(NH2)(NEt2)2 + HNEt2", "what": "Exchange of NEt2 in tris(diethylamido)yttrium with NH3, in the gas", "ligands": {"NEt2": "diethylamido", "NH2": "amido"}, "about": "Each species is calculated as one uncharged molecule in vacuum, in its lowest form found, whatever its form in a real solid, liquid or vapour. Molecules are chosen to fill series, and some have never been made.", "series": ["Exchange of NEt2 in M(NEt2)3 with NH3, in the gas", "Exchange of X in YX3 with NH3, in the gas"], "method": {"program": "The DFT code, in Gaussian basis sets, with all electrons and scalar relativity (X2C).", "structures": "Shapes, conformers and spins were searched with the learned potential OrbMol-v2. The lowest few of each spin were then relaxed in PBE0-D3(BJ), which also gave the harmonic vibrations. That used x2c-TZVPPall on C and H, and the energies' basis on other atoms.", "energies": "Single points on those structures, each with a search for lower electronic states, in x2c-TZVPPall (quadruple zeta from K on) with added diffuse functions, and with no counterpoise correction. Open shells are unrestricted, and so is a singlet where that lowers it. Each species has the spin that is lowest in ωB97M-V, which is the main method. ωB97M(2) is a double hybrid.", "CCSD(T)": "On restricted Hartree–Fock orbitals, in x2c-TZVPPall, plus MP2's change on going to x2c-QZVPPall with added diffuse functions. Hf to Hg instead have cc-pwCVTZ-PP and cc-pwCVQZ-PP, with core potentials. The valence is correlated, with any shells just under it, and the rest is frozen. It isn't extrapolated to a complete basis.", "thermal_terms": "An ideal gas at 1 bar, of rigid rotors with PBE0-D3(BJ)'s unscaled harmonic vibrations. The entropy of modes under about 100 cm⁻¹ is damped by Grimme's formula. Only one conformer counts, so entropies and free energies of floppy molecules are rough. All the methods share these terms, and the spin–orbit shift.", "charges_and_bond_orders": "Intrinsic charges and spin populations come from the DFT code's own form of intrinsic atomic orbitals, and bond orders are Wiberg–Mayer indices in similar orbitals.", "spin_orbit_coupling": "Its shift is that of self-consistent two-component PBE0, in a triple-zeta basis with spin–orbit core potentials on heavy atoms. A light degenerate radical has its first-order lowering instead, and a free F, Cl or Br atom has its hydride's shift plus that lowering (an atom's from the DFT code's built-in PBE atom)."}, "check_against_measurements": "This reaction counts as unchecked, as the check had too few cases like it. On 30 measured exchange enthalpies (nearly all the mean, per ligand, of replacing all of a centre's halides, methyls or hydrides with HF or water), ωB97M-V is off by a mean of 5 kJ/mol (11%), and passes the marks that were set beforehand.", "check_of_the_search": "Of 139 random reactions that were searched again, with 2.5 times the effort and other random starts, 0 of 263 species and 2 of 32 saddles came out over 4 kJ/mol lower. The largest fall in a barrier was 41 kJ/mol (13%). The reaction enthalpies moved by a mean of 0.1 kJ/mol (0.04%). That leaves out 1 whose repeat hadn't ended.", "products_less_reactants": {"enthalpy_at_298_K_kJ_per_mol": {"ωB97M-V": 9.5, "PBE0-D3(BJ)": 11.3, "r²SCAN-D4": 11.8, "ωB97M(2)": 9.4, "CCSD(T)": 12.0}, "agreement": "The 5 values agree on its sign. They span 3 kJ/mol, or 28% of ωB97M-V's.", "its_parts_kJ_per_mol": {"ωB97M-V electronic energy": 7.0, "spin–orbit shift": 0.0, "PBE0-D3(BJ) zero-point energy": 4.4, "heating to 298 K": -2.0}, "PBE0-D3(BJ)_entropy_at_298_K_J_per_mol_K": 70, "ωB97M-V_Gibbs_energy_at_1_bar_kJ_per_mol": {"298 K": -11, "500 K": -26, "700 K": -41}, "D3(BJ)_dispersion's_part_of_PBE0's_value_kJ_per_mol": 24.6}, "barrier": {"path": "One step, in the reactant's spin, in which one molecule of the co-reactant binds to the centre, and passes a hydrogen to the leaving ligand's donor atom. No other mechanism was searched, and one may be faster. Any complex of the two reactants isn't calculated here. Where a Lewis acid meets a base such as NH3 or H2O, the barrier from their complex can be higher by 100 kJ/mol or more.", "search": "It's the lowest found in 48 tries with the learned potential OrbMol-v2, refined in PBE0-D3(BJ). Only the potential's own saddle, which lies close by, was followed downhill to both sides.", "check_against_measurements": "This kind of step is unchecked, as the check had no such case. A check on 9 measured activation energies (of β-hydride elimination from alkyls of B, Al and Ga, and of the decay of SiH4, Si2H6 and GeH4) missed its marks, as only 5 gave a saddle in PBE0. With ωB97M-V added for such saddles, 9 of the same cases give one, and ωB97M-V is off by a mean of 10 kJ/mol (6.3%), and most on Si2H6, whose saddle lies under its products. Its changes between like molecules are 83% off, and too few are clear for a verdict.", "notes": ["The saddle lies below the separate reactants, which first bind to each other.", "In enthalpy the saddle lies below the separate products, so parting those takes more than this barrier."], "from_the_separate_reactants_to_the_saddle_without_tunnelling": {"enthalpy_at_298_K_kJ_per_mol": {"ωB97M-V": -52.0, "PBE0-D3(BJ)": -59.6, "r²SCAN-D4": -58.3, "ωB97M(2)": -51.9}, "agreement": "The 4 values agree on its sign. They span 8 kJ/mol, or 15% of ωB97M-V's.", "its_parts_kJ_per_mol": {"ωB97M-V electronic energy": -47.5, "spin–orbit shift": 0.0, "PBE0-D3(BJ) zero-point energy": -0.5, "heating to 298 K": -4.0}, "PBE0-D3(BJ)_entropy_at_298_K_J_per_mol_K": -144, "ωB97M-V_Gibbs_energy_at_1_bar_kJ_per_mol": {"298 K": -9, "500 K": 21, "700 K": 50}, "D3(BJ)_dispersion's_part_of_PBE0's_value_kJ_per_mol": -12.4}, "saddle_in_PBE0-D3(BJ)": {"imaginary_wavenumber_cm⁻¹": 1250, "breaking": [{"bond": "N–H", "length_Å": 1.275, "order": 0.47}, {"bond": "Y–N", "length_Å": 2.364, "order": 0.45}], "forming": [{"bond": "N–H", "length_Å": 1.364, "order": 0.38}, {"bond": "Y–N", "length_Å": 2.373, "order": 0.45}], "moving_hydrogen's_intrinsic_charge_e": 0.28, "centre's_intrinsic_charge_e": 1.23, "atoms_Å": "Y 0.000 0.000 0.000; C 1.439 -1.788 2.200; C 0.217 -1.246 2.921; N -0.547 -0.388 2.065; C -1.762 0.074 2.668; C -2.575 0.895 1.683; H 1.151 -2.377 1.320; H 2.103 -0.981 1.874; H 2.028 -2.446 2.840; H -0.392 -2.097 3.276; H 0.548 -0.721 3.836; H -1.568 0.684 3.569; H -2.380 -0.774 3.015; H -3.510 1.248 2.119; H -2.021 1.780 1.349; H -2.842 0.299 0.800; C 2.232 2.110 1.745; C 3.014 1.391 0.661; N 2.156 0.888 -0.393; C 2.905 0.411 -1.537; C 3.605 -0.923 -1.321; H 1.474 1.461 2.196; H 1.727 2.994 1.347; H 2.898 2.442 2.543; H 3.762 2.082 0.239; H 3.596 0.582 1.128; H 3.654 1.161 -1.843; H 2.220 0.313 -2.388; H 2.881 -1.700 -1.059; H 4.339 -0.864 -0.516; H 4.129 -1.242 -2.225; C 0.520 -1.911 -3.581; C -0.432 -1.044 -2.764; N -0.679 -1.485 -1.411; C -1.413 -2.721 -1.358; C -1.852 -3.075 0.048; H 1.480 -2.016 -3.071; H 0.699 -1.472 -4.566; H 0.111 -2.910 -3.734; H -1.380 -0.946 -3.322; H -0.015 -0.022 -2.739; H -0.825 -3.562 -1.758; H -2.307 -2.657 -2.004; H -2.415 -4.011 0.054; H -2.486 -2.293 0.474; H -0.994 -3.196 0.713; N 0.003 2.193 -0.908; H 1.204 1.791 -0.767; H -0.160 3.037 -0.374; H -0.253 2.402 -1.865"}}, "rates": {"method": "Transition-state theory for this one path, with no tunnelling or recrossing, for a free precursor molecule in 100 Pa of the co-reactant. It's capped where the step or its reverse would outrun the collisions of hard spheres 5 Å across. Where the two bind by over about 90 kJ/mol, most of the precursor can be held as their complex, and reacts more slowly than this. It's the forward rate alone, in the high-pressure limit, so a small molecule at a reactor's pressure can be far slower, and a surface far faster. The rates aren't checked against measurements, and an error of 10 kJ/mol changes one 8-fold at 300 °C. The methods share their entropies, whose error can be tenfold too, and isn't in the spread.", "200 °C": "In every method it's at the cap that the reactants' meeting sets, 10^7.0 per s, so the energies don't limit it.", "300 °C": "In every method it's at the cap that the reactants' meeting sets, 10^6.9 per s, so the energies don't limit it.", "400 °C": {"log10_of_the_rate_per_s": {"ωB97M-V": 6.6, "PBE0-D3(BJ)": 6.9, "r²SCAN-D4": 6.9, "ωB97M(2)": 6.6}, "spread_across_methods_in_powers_of_ten": 0.3, "at the cap that the reactants' meeting sets": ["PBE0-D3(BJ)", "r²SCAN-D4"], "in_ωB97M-V": {"set_by": "the saddle", "ΔH_kJ_per_mol": -49, "log10_of_the_prefactor_of_exp(−ΔH/RT)_per_s": 2.8}}}, "species": [{"species": "Y(NEt2)3", "name": "tris(diethylamido)yttrium", "formula": "C12H30N3Y", "spin": "singlet", "starts_relaxed": {"by the learned potential": 64, "by DFT, until clearly higher": 2}, "in_PBE0-D3(BJ)": {"bonds_to_the_centre": [{"ligand": "NEt2", "count": 3, "distances_Å": {"Y–N": 2.173}, "bond_order": 0.83, "relaxed_force_constant_N_per_m": 200, "ligand's_intrinsic_charge_e": -0.39}], "angles_degrees": {"N–Y–N": [114]}, "centre's_charge_e": {"intrinsic": 1.18, "Bader": 2.09}, "dipole_moment_D": 3.32, "highest_filled_level_eV": -5.07, "orbital_gap_eV": 4.34, "zero_point_energy_kJ_per_mol": 1079.8, "entropy_at_298_K_J_per_mol_K": 665, "strongest_harmonic_infrared_bands_[cm⁻¹,km/mol]": [[1198, 285], [1221, 253], [2920, 1116], [2967, 138], [3124, 171]], "atoms_Å": "Y 0.000 0.000 0.000; C 0.693 -0.751 2.752; C -0.566 0.071 2.994; N -1.183 0.474 1.760; C -2.424 1.158 1.987; C -3.060 1.639 0.698; H 0.462 -1.676 2.200; H 1.459 -0.178 2.210; H 1.155 -1.070 3.686; H -1.259 -0.532 3.608; H -0.297 0.940 3.623; H -2.271 2.027 2.652; H -3.141 0.509 2.521; H -4.013 2.134 0.892; H -2.411 2.356 0.187; H -3.238 0.808 0.011; C 1.026 3.254 0.933; C 2.134 2.564 0.164; N 1.776 1.231 -0.229; C 2.815 0.609 -1.003; C 2.482 -0.841 -1.326; H 0.751 2.687 1.826; H 0.128 3.355 0.318; H 1.329 4.256 1.245; H 2.385 3.176 -0.722; H 3.051 2.560 0.781; H 3.780 0.630 -0.465; H 2.997 1.144 -1.953; H 1.569 -0.927 -1.932; H 2.375 -1.438 -0.407; H 3.275 -1.320 -1.901; C -0.587 1.897 -2.927; C -1.383 0.608 -2.979; N -1.171 -0.209 -1.818; C -1.973 -1.402 -1.856; C -1.669 -2.321 -0.681; H -0.889 2.508 -2.071; H -0.742 2.490 -3.830; H 0.483 1.698 -2.827; H -1.118 0.059 -3.901; H -2.454 0.857 -3.088; H -1.803 -1.967 -2.790; H -3.055 -1.172 -1.846; H -2.264 -3.233 -0.716; H -1.894 -1.843 0.283; H -0.617 -2.648 -0.696"}}, {"species": "NH3", "name": "ammonia", "formula": "H3N", "smiles": "N", "spin": "singlet"}, {"species": "Y(NH2)(NEt2)2", "name": "amidobis(diethylamido)yttrium", "formula": "C8H22N3Y", "spin": "singlet", "starts_relaxed": {"by the learned potential": 56, "by DFT, until clearly higher": 2}, "in_PBE0-D3(BJ)": {"bonds_to_the_centre": [{"ligand": "NH2", "count": 1, "distances_Å": {"Y–N": 2.163}, "bond_order": 0.95, "relaxed_force_constant_N_per_m": 217, "ligand's_intrinsic_charge_e": -0.45}, {"ligand": "NEt2", "count": 1, "distances_Å": {"Y–N": 2.174}, "bond_order": 0.79, "relaxed_force_constant_N_per_m": 206, "ligand's_intrinsic_charge_e": -0.41}, {"ligand": "NEt2", "count": 1, "distances_Å": {"Y–N": 2.156}, "bond_order": 0.88, "relaxed_force_constant_N_per_m": 215, "ligand's_intrinsic_charge_e": -0.41}], "angles_degrees": {"N–Y–N": [119, 120, 121]}, "centre's_charge_e": {"intrinsic": 1.27, "Bader": 2.11}, "dipole_moment_D": 0.54, "highest_filled_level_eV": -5.38, "orbital_gap_eV": 4.59, "zero_point_energy_kJ_per_mol": 782.4, "entropy_at_298_K_J_per_mol_K": 594, "strongest_harmonic_infrared_bands_[cm⁻¹,km/mol]": [[511, 133], [537, 145], [1234, 164], [2922, 210], [2931, 428]], "atoms_Å": "Y 0.000 0.000 0.000; N 1.399 0.211 -1.636; H 1.478 -0.347 -2.477; H 2.138 0.902 -1.698; C 1.602 -0.324 2.746; C 0.905 1.017 2.907; N 0.175 1.324 1.716; C -0.541 2.563 1.745; C -1.304 2.739 0.441; H 2.171 -0.607 3.632; H 0.873 -1.127 2.572; H 2.310 -0.296 1.908; H 0.245 0.973 3.792; H 1.661 1.787 3.140; H 0.130 3.429 1.884; H -1.258 2.604 2.583; H -0.620 2.756 -0.418; H -2.042 1.935 0.305; H -1.865 3.673 0.407; C -0.731 -3.858 -0.976; C -1.263 -2.446 -1.191; N -1.396 -1.643 0.004; C -2.422 -2.115 0.895; C -2.682 -1.135 2.022; H -0.610 -4.379 -1.928; H 0.240 -3.829 -0.474; H -1.410 -4.449 -0.359; H -2.226 -2.510 -1.726; H -0.580 -1.933 -1.891; H -2.166 -3.092 1.336; H -3.362 -2.281 0.340; H -3.446 -1.512 2.703; H -3.024 -0.172 1.632; H -1.775 -0.950 2.604"}}, {"species": "HNEt2", "name": "diethylamine", "formula": "C4H11N", "smiles": "CCNCC", "spin": "singlet"}], "run_times": ["search over shapes, conformers and spins, with the learned potential OrbMol-v2, 4 runs (4 to 46 atoms): 11 to 1,178 s each on 4 vCPUs (AMD EPYC).", "PBE0-D3(BJ) relaxations and vibrations, in the DFT code, 2 runs (34 to 46 atoms): 730 to 863 s each on 16 vCPUs (AMD EPYC).", "single points in four functionals, with PBE0's charges and bond orders, in the DFT code, 2 runs (34 to 46 atoms): 239 to 329 s each on 16 vCPUs (AMD EPYC).", "PBE0-D3(BJ) relaxations and vibrations, in the DFT code, 2 runs (4 to 16 atoms): 7 to 40 s each on 4 vCPUs (AMD EPYC).", "single points in four functionals, with PBE0's charges and bond orders, in the DFT code, 2 runs (4 to 16 atoms): 15 to 66 s each on 4 vCPUs (AMD EPYC).", "PBE0 single points without and with spin–orbit coupling, in the DFT code, 3 runs (34 to 50 atoms): 41 to 71 s each on 16 vCPUs (AMD EPYC).", "CCSD(T) in a triple-zeta basis, and MP2 in a quadruple-zeta one, in the DFT code, 2 runs (34 to 46 atoms): 57 to 221 s each on one H200.", "PBE0 single points without and with spin–orbit coupling, in the DFT code, 2 runs (4 to 16 atoms): 3 to 6 s each on 4 vCPUs (AMD EPYC).", "CCSD(T) in a triple-zeta basis, and MP2 in a quadruple-zeta one, in the DFT code (4 atoms): 3 s on 4 vCPUs (AMD EPYC).", "CCSD(T) in a triple-zeta basis, and MP2 in a quadruple-zeta one, in the DFT code (16 atoms): 30 s on 16 vCPUs (AMD EPYC).", "search for the saddle point, with the learned potential OrbMol-v2 (50 atoms): 4,748 s on 4 vCPUs (AMD EPYC).", "PBE0-D3(BJ) saddle search and vibrations, in the DFT code (50 atoms): 459 s on 32 vCPUs (Intel Xeon).", "single points in four functionals, with PBE0's charges and bond orders, in the DFT code (50 atoms): 378 s on 32 vCPUs (Intel Xeon)."]}